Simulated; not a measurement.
{"formula": "Ta2Co2InSb", "space_group": "I-42d", "property": "elastic stiffness", "method": {"name": "r²SCAN, from the stresses under strains of about 1% with the atoms relaxed, at 0 K", "program": "dft", "known_error": "In our tests of r²SCAN on semiconductors and insulators without moments, the bulk modulus was typically 6% from the measured one (167 crystals), and the shear modulus 4%, mostly too high (57)."}, "notes": ["The constants are the independent ones, in Voigt's notation, with x along a and y in the plane of a and b.", "The first three moduli are a polycrystal's, as Hill's means of Reuss's and Voigt's bounds, and they give the sound speeds and the Debye temperature. The hydrostatic bulk modulus is a single crystal's, in the limit of zero pressure. The minimum conductivity is Cahill's estimate of what vibrations alone would carry in the same solid fully disordered, at high temperature, and isn't the crystal's.", "An elastically stable crystal can still have unstable vibrations.", "The values leave out spin–orbit coupling.", "The remaining notes are on the crystal's structure and ground state.", "r²SCAN puts the magnetic metals Cr, Fe and Co too low in energy beside many of their compounds, so one that has been made can seem unstable, most of all where that element is among its competing phases.", "In an intermetallic compound, boride, carbide or silicide of a transition metal, the gap in r²SCAN can be too wide as well as too narrow."], "values": {"bulk_modulus_GPa": 177, "shear_modulus_GPa": 92.5, "young_modulus_GPa": 236, "poisson_ratio": 0.28, "elastically_stable": true, "elastic_constants_GPa": {"C11": 331, "C12": 101, "C13": 101, "C33": 329, "C44": 80.0, "C66": 80.4}, "density_g_per_cm3": 11.5, "hydrostatic_bulk_modulus_GPa": 177, "bulk_modulus_bounds_GPa": [177, 177], "shear_modulus_bounds_GPa": [91.1, 93.9], "universal_anisotropy_index": 0.15, "bulk_over_shear_modulus": 1.92, "young_moduli_along_x_y_z_GPa": [283, 283, 282], "linear_compressibilities_along_x_y_z_per_TPa": [1.88, 1.88, 1.88], "longitudinal_sound_speed_km_per_s": 5.11, "transverse_sound_speed_km_per_s": 2.84, "mean_sound_speed_km_per_s": 3.16, "debye_temperature_K": 364, "minimum_lattice_thermal_conductivity_W_per_m_K": 0.9}, "structure": {"cell": {"a": 5.913, "c": 11.835}, "sites": [["Ta", "8c", 0, 0, 0.2469], ["Co", "8d", 0.2622, 0.25, 0.125], ["In", "4a", 0, 0, 0], ["Sb", "4b", 0, 0, 0.5]], "relaxed_in": "r²SCAN", "starting_structure": "a calculated one from the Open Quantum Materials Database"}, "ground_state": {"method": "r²SCAN", "program": "dft", "energy_above_hull_meV_per_atom": 17, "magnetic_order": "none"}, "run_times": {"this_property": ["r²SCAN relaxation in a fixed cell for the elastic constants, 4 runs (12 atoms, 245 k-points, 4 steps): 39 to 67 s each on 16 vCPUs (Intel Xeon), summing to 3.5 min."]}}